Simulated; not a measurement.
{"formula": "NaMg2V3O10", "space_group": "P-1", "property": "band gap", "method": {"name": "HSE06, without phonons or spin–orbit coupling, but for the values that name the coupling", "program": "dft"}, "notes": ["Coordinates of k are in the reciprocal axes of the conventional cell."], "structure": {"cell": {"a": 6.735, "b": 6.76, "c": 9.597, "alpha": 104.83, "beta": 100.33, "gamma": 101.78}, "sites": [["Na", "2i", 0.1447, 0.0206, 0.3678], ["Mg", "2i", 0.2559, 0.4302, 0.7049], ["Mg", "2i", 0.2915, 0.8159, 0.9819], ["V", "2i", 0.2685, 0.3375, 0.0455], ["V", "2i", 0.2729, 0.5727, 0.3861], ["V", "2i", 0.3866, 0.9508, 0.6906], ["O", "2i", 0.0224, 0.2406, 0.0411], ["O", "2i", 0.0582, 0.6345, 0.322], ["O", "2i", 0.2231, 0.3963, 0.4764], ["O", "2i", 0.2267, 0.105, 0.6531], ["O", "2i", 0.2734, 0.7568, 0.7558], ["O", "2i", 0.2871, 0.4964, 0.9333], ["O", "2i", 0.371, 0.1318, 0.9871], ["O", "2i", 0.372, 0.9117, 0.2094], ["O", "2i", 0.4038, 0.481, 0.2429], ["O", "2i", 0.4339, 0.8068, 0.5189]], "relaxed_in": "r²SCAN", "starting_structure": "a measured one from the Crystallography Open Database"}, "values": {"band_gap_eV": 4.44, "gap_type": "indirect", "valence_top_at": "zone-boundary point k = (0.5, −0.5, 0.5)", "conduction_bottom_at": "zone-boundary point k = (0, 0.5, −0.5)", "least_direct_gap_eV": 4.49, "least_direct_gap_at": "zone-boundary point k = (0.5, −0.5, 0)", "band_gap_with_spin_orbit_eV": 4.44}, "ground_state": {"method": "r²SCAN", "program": "dft", "energy_above_hull_meV_per_atom": 0, "band_gap_eV": 3.22, "magnetic_order": "none"}, "notes_on_the_results": {"notes": ["Spin–orbit coupling doesn't change the gap in r²SCAN on this structure, and so is taken not to change HSE06's."], "on_the_method": {"known_error": "In our tests on 35 oxides of early transition metals to which it gave over 4 eV, HSE06's gap was always wider than the measured one, mostly an edge of absorption, by 1.0 eV on average."}}, "run_times": {"this_property": ["HSE06 single point with band energies (32 atoms, 18 k-points, bands at 6 k-points): 36 s on 16 vCPUs (AMD EPYC).", "r²SCAN+SOC single point with band energies (32 atoms, 30 k-points, with a search for the band edges over many further k-points): 34 s on 16 vCPUs (AMD EPYC).", "Together these used 19 vCPU-minutes.", "Of these, the runs added for a study of the band edges with spin–orbit coupling (methods run: r²SCAN+SOC) used 9.1 vCPU-minutes.", "A calculation may also rest on runs that weren't added for it."]}}